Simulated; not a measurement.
{"formula": "LiMnV(PO4)3", "space_group": "P-1", "property": "orbital make-up of the electronic states", "method": {"name": "r²SCAN+U (U = 1.7 eV on Mn and 1 eV on V), with Löwdin's projections of the states", "program": "our DFT code", "known_error": "In our tests on eleven compounds of Cr to Ni, VASP's U, which acts on other orbitals than our DFT code's, gave the d states 1 to 9 points more of the valence edge, in one made the lowest empty state another band's, and moved the d states' centre up by up to 0.4 eV and the anion's p down by up to 0.6 in the five where those were compared, while another choice of orbitals often changes a share by 10 to 60% of itself."}, "notes": ["Our DFT code projects the states on free atoms' orbitals, made orthogonal by Löwdin's method, and our own script averages over energy, so counts and shares are approximate.", "A shell's centre is the mean energy of the middle 80% of its filled states, over all its element's atoms, and its marks are the means around their 10% and 90% points. Its count includes its share of the bonds, so a formally empty shell has one too.", "What a shell has below the lowest energy that is counted, as in the 2s bands of N, O and F, is left out, so its count can be short.", "Energies are from the valence-band top, and states are counted down to −12 eV. A shell may have gaps between its marks, so its centre is a mean and needn't be a level. Weight in a distant band can pull a mark far out, and the centre too.", "The U lowers the filled states of the shell that it acts on and raises the empty ones, so these figures depend on its size.", "The shares of the highest filled and the lowest empty state are means over any states that are degenerate with them. Those within 0.3 eV can differ, since a flatter band nearby can outweigh that state.", "The rest of the states lies in shells that aren't named, such as most elements' outer s, or in no orbital, as between the atoms. Most metals' empty p shells aren't projected on, so their neighbours' counts and shares take in part of that weight.", "The remaining notes are on the crystal's structure and ground state.", "In our tests on oxides, the gap in r²SCAN with a U missed measured ones by 0.5 eV on average, and was about as often too wide as too narrow.", "r²SCAN+U can choose the wrong magnetic order, or give one to a crystal that really has none."], "caution": "The crystal's structure or ground state is in some doubt; see the notes after the results.", "values": {"filled_shells": {"Mn 3d": {"electrons_per_atom": 4.8, "centre_eV": -3.47, "lower_mark_eV": -6.4, "upper_mark_eV": -0.7}, "V 3d": {"electrons_per_atom": 2.8, "centre_eV": -4.89, "lower_mark_eV": -8.5, "upper_mark_eV": -1.8}, "P 3p": {"electrons_per_atom": 1.0, "centre_eV": -5.69, "lower_mark_eV": -7.3, "upper_mark_eV": -2.7}, "O 2p": {"electrons_per_atom": 5.0, "centre_eV": -3.54, "lower_mark_eV": -7.3, "upper_mark_eV": -1.1}}, "shares_within_0.3_eV_of_the_valence_band_top_percent": {"O 2p": 47, "Mn 3d": 42, "V 3d": 3, "P 3p": 1, "the rest": 7}, "shares_within_0.3_eV_of_the_conduction_band_bottom_percent": {"V 3d": 70, "O 2p": 24, "Mn 3d": 2, "P 3p": 2, "the rest": 3}, "shares_of_the_highest_filled_state_percent": {"O 2p": 52, "Mn 3d": 39, "V 3d": 2, "P 3p": 1, "the rest": 6}, "shares_of_the_lowest_empty_state_percent": {"V 3d": 70, "O 2p": 22, "Mn 3d": 3, "P 3p": 2, "the rest": 3}}, "structure": {"cell": {"a": 8.328, "b": 8.445, "c": 8.493, "alpha": 89.49, "beta": 61.62, "gamma": 60.7}, "sites": [["Li", "2i", 0.0405, 0.1679, 0.4345], ["Mn", "2i", 0.2767, 0.8539, 0.0731], ["V", "2i", 0.2815, 0.3568, 0.5775], ["P", "2i", 0.2021, 0.5477, 0.258], ["P", "2i", 0.2236, 0.7363, 0.754], ["P", "2i", 0.4857, 0.9837, 0.2545], ["O", "2i", 0.0008, 0.5654, 0.2655], ["O", "2i", 0.0459, 0.8717, 0.7241], ["O", "2i", 0.1632, 0.7457, 0.2651], ["O", "2i", 0.1707, 0.5338, 0.452], ["O", "2i", 0.1673, 0.7876, 0.9518], ["O", "2i", 0.2644, 0.5338, 0.7133], ["O", "2i", 0.3074, 0.1731, 0.4127], ["O", "2i", 0.3483, 0.9278, 0.2313], ["O", "2i", 0.348, 0.0056, 0.9178], ["O", "2i", 0.3832, 0.1707, 0.677], ["O", "2i", 0.406, 0.3866, 0.0946], ["O", "2i", 0.4386, 0.7188, 0.6128]], "relaxed_in": "r²SCAN+U (U = 1.7 eV on Mn and 1 eV on V)", "starting_structure": "a calculated one from the Alexandria database"}, "ground_state": {"method": "r²SCAN+U", "program": "our DFT code", "energy_above_hull_meV_per_atom": 44, "magnetic_order": "antiferromagnetic"}, "notes_on_the_results": {"notes": ["The remaining notes are on the crystal's structure and ground state.", "The electrons with a U may settle in several states, and this is the lowest that a search found in this cell."]}, "run_times": {"this_property": ["Our DFT code, r²SCAN+U single point with density of states (72 atoms, 48 k-points, 256-point k-mesh for the density of states, spin-polarised): 20 min on 16 vCPUs (Intel Xeon)."]}}